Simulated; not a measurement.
{"formula": "SrCaAuSb", "space_group": "F-43m", "property": "spin–orbit splittings at the band edges", "method": {"name": "r²SCAN with spin–orbit coupling", "program": "dft", "known_error": "In our tests on 11 semiconductors with no atom heavier than tellurium, r²SCAN's split-off energies were typically 5% under the measured ones (in Carrier and Wei, arXiv:cond-mat/0403409), while its gaps are usually too narrow, and its spin splittings have had only one test against measurement (Sakano et al., arXiv:1205.3005)."}, "notes": ["The bands, and so the gap, were made self-consistent with spin–orbit coupling, with no atom moved.", "Coordinates of k are in the reciprocal axes of the conventional cell.", "The remaining notes are on the crystal's structure and ground state.", "Without spin–orbit coupling, a narrow gap in r²SCAN+rVV10 of a compound of Sb, Te, Hg or Tl can be too wide as well as too narrow.", "With spin–orbit coupling a gap in r²SCAN+rVV10 is usually too narrow, so it needn't be nearer the real one than the gap without."], "values": {"r²SCAN_gap_without_the_coupling_eV": 0.69, "r²SCAN_gap_with_the_coupling_eV": 0.44, "valence_top_at": "near k = (0.51, 0.49, 0.49)", "conduction_bottom_at": "near k = (0.51, 0.51, 0.48)", "valence_spin_splitting_meV": 10, "valence_spin_splitting_coefficient_α_eV_Å": 0.75, "conduction_spin_splitting_meV": 37, "conduction_spin_splitting_coefficient_α_eV_Å": 1.4}, "structure": {"cell": {"a": 7.646}, "sites": [["Sr", "4a", 0, 0, 0], ["Ca", "4b", 0.5, 0.5, 0.5], ["Au", "4c", 0.25, 0.25, 0.25], ["Sb", "4d", 0.75, 0.75, 0.75]], "relaxed_in": "r²SCAN+rVV10", "starting_structure": "a calculated one from the Alexandria database"}, "ground_state": {"method": "r²SCAN+rVV10", "program": "dft", "energy_above_hull_meV_per_atom": 47, "magnetic_order": "none"}, "notes_on_the_results": {"notes": ["Without the coupling, neither edge is a threefold level that lies clear of the other bands, so no split-off energy is given.", "Spins at the valence edge: the band's two branches lie 10 meV apart. The edge lies 0.007 Å⁻¹ from L, where time reversal makes them meet, and 2.4 meV higher than the band there. Near L they part by 2αk, with a linear coefficient α of 0.75 eV Å across [1 1 1] and next to nothing along it. The spins circle round the point at right angles to k, in Rashba's pattern. Their component along any one axis makes up at most 50% of their squared length, with each direction of k weighted by its splitting squared. The points that are equivalent to it, or nearly, have other axes, and over them all the share is 33%. Rashba's pattern makes up 100% of the spins' squared length, with the same weights.", "Spins at the conduction edge: the band's two branches lie 37 meV apart. The edge lies 0.014 Å⁻¹ from L, where time reversal makes them meet, and 11 meV lower than the band there. Near L they part by 2αk, with a linear coefficient α of 1.39 eV Å across [1 1 1] and next to nothing along it. The spins circle round the point at right angles to k, in Rashba's pattern. Their component along any one axis makes up at most 50% of their squared length, with each direction of k weighted by its splitting squared. The points that are equivalent to it, or nearly, have other axes, and over them all the share is 33%. Rashba's pattern makes up 100% of the spins' squared length, with the same weights."]}, "run_times": {"this_property": ["r²SCAN single point, 2 runs (4 atoms): 7 s (5×5×5 k-mesh) and 8 s (7×7×7 k-mesh) on 4 vCPUs (AMD EPYC).", "r²SCAN single point with band energies, 4 runs (4 atoms, 6×6×6 k-mesh): from 7 s (bands at 30 k-points) to 11 s (bands at 40 k-points) on 4 vCPUs (AMD EPYC), summing to 35 s.", "r²SCAN+SOC single point with band energies (4 atoms, 5×5×5 k-mesh, with a search for the band edges over many further k-points): 9 s on 16 vCPUs (AMD EPYC).", "Together these used 5.7 vCPU-minutes."]}}